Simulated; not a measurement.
{"series": "The ions of MoOₙCl(NMe2), in the gas", "what_changes": "the number of O ligands, n", "about": "These values are gathered from the members' own records, and the series may have further members that aren't given here. A pair of members is compared in the methods that have both. The methods disagree on it if two put it in opposite orders, each by more than any stated margin, and it's otherwise too close to tell if one is within that margin. Signs are counted likewise. A percentage is null where the mean size is within the margin. Agreement between methods doesn't show that they're right.", "quantities": [{"quantity": "the vertical ionisation energy, in eV", "methods_and_checks": ["Single points in PySCF, in a triple-zeta basis with diffuse functions (quadruple zeta for CCSD(T)), on ωB97X-D3(BJ) structures, with a shared spin–orbit shift and, unless the value is vertical, zero-point energy. A member may never have been made. The check that follows covers only the members that are marked as within it. On 24 measured vertical ionisation energies of transition metals' compounds (d⁰ and d¹⁰ halides and oxides, metallocenes and two carbonyls), ωB97M-V is off by a mean of 0.22 eV (2.3%), which passes the limit of 5% that was set beforehand, as do its trends."], "members": [{"member": "MoCl(NMe2)", "note": "In the reference determinant of B2GP-PLYP-D3(BJ), MoCl(NMe2)⁺ at the neutral's structure is a mixture of spins (⟨S²⟩ is 4.18, against 3.75 for a pure quartet), which makes B2GP-PLYP-D3(BJ) less sure.", "ωB97M-V": 7.48, "PBE0-D3(BJ)": 7.49, "r²SCAN-D4": 7.54, "B2GP-PLYP-D3(BJ)": 7.66, "CCSD(T)": 7.6}, {"member": "MoOCl(NMe2)", "note": "In the reference determinant of CCSD(T), MoOCl(NMe2)⁺ at the neutral's structure is a mixture of spins (⟨S²⟩ is 1.17, against 0.75 for a pure doublet), which makes CCSD(T) and B2GP-PLYP-D3(BJ) less sure. The singlet of MoOCl(NMe2) lies too close to its triplet to be sure of its spin.", "ωB97M-V": 7.9, "PBE0-D3(BJ)": 7.76, "r²SCAN-D4": 7.52, "B2GP-PLYP-D3(BJ)": 7.96, "CCSD(T)": 7.72}, {"member": "MoO2Cl(NMe2)", "ωB97M-V": 9.64, "PBE0-D3(BJ)": 9.49, "r²SCAN-D4": 9.33, "B2GP-PLYP-D3(BJ)": 9.58, "CCSD(T)": 9.68}], "agreement": {"margin": 0.05, "all methods": {"on_each_member's_sign": {"agree": 3, "disagree": 0}, "on_each_pair's_order": {"agree": 2, "disagree": 0, "too_close_to_tell": 1}}, "PBE0-D3(BJ) against ωB97M-V": {"on_each_member's_sign": {"agree": 3, "disagree": 0}, "on_each_pair's_order": {"agree": 3, "disagree": 0}, "mean_difference": -0.0933, "mean_absolute_difference_as_percent_of_the_mean_size": 1.2, "mean_absolute_difference_in_changes_between_members_as_percent_of_their_mean_size": 7.4}, "r²SCAN-D4 against ωB97M-V": {"on_each_member's_sign": {"agree": 3, "disagree": 0}, "on_each_pair's_order": {"agree": 2, "disagree": 0, "too_close_to_tell": 1}, "mean_difference": -0.21, "mean_absolute_difference_as_percent_of_the_mean_size": 3.0, "mean_absolute_difference_in_changes_between_members_as_percent_of_their_mean_size": 20.4}, "B2GP-PLYP-D3(BJ) against ωB97M-V": {"on_each_member's_sign": {"agree": 3, "disagree": 0}, "on_each_pair's_order": {"agree": 3, "disagree": 0}, "mean_difference": 0.06, "mean_absolute_difference_as_percent_of_the_mean_size": 1.2, "mean_absolute_difference_in_changes_between_members_as_percent_of_their_mean_size": 11.1}, "CCSD(T) against ωB97M-V": {"on_each_member's_sign": {"agree": 3, "disagree": 0}, "on_each_pair's_order": {"agree": 3, "disagree": 0}, "mean_difference": -0.00667, "mean_absolute_difference_as_percent_of_the_mean_size": 1.4, "mean_absolute_difference_in_changes_between_members_as_percent_of_their_mean_size": 13.9}}}, {"quantity": "the adiabatic ionisation energy, in eV", "methods_and_checks": ["Single points in PySCF, in a triple-zeta basis with diffuse functions (quadruple zeta for CCSD(T)), on ωB97X-D3(BJ) structures, with a shared spin–orbit shift and, unless the value is vertical, zero-point energy. A member may never have been made. Each ion has the lowest form that any start reached. Other isomers weren't searched for, and may lie lower. The check that follows covers only the members that are marked as within it. On 23 measured adiabatic ionisation energies of transition metals' compounds (small oxides, carbonyls, Cp compounds and three monofluorides), ωB97M-V is off by a mean of 0.22 eV (2.9%), which passes the limit of 5% that was set beforehand, as do its trends."], "members": [{"member": "MoCl(NMe2)", "ωB97M-V": 6.9, "PBE0-D3(BJ)": 6.86, "r²SCAN-D4": 6.79, "B2GP-PLYP-D3(BJ)": 6.87, "CCSD(T)": 6.9}, {"member": "MoOCl(NMe2)", "note": "The singlet of MoOCl(NMe2) lies too close to its triplet to be sure of its spin. In the reference determinant of B2GP-PLYP-D3(BJ), MoOCl(NMe2)⁺ is a mixture of spins (⟨S²⟩ is 1.09, against 0.75 for a pure doublet), which makes B2GP-PLYP-D3(BJ) less sure.", "ωB97M-V": 7.49, "PBE0-D3(BJ)": 7.37, "r²SCAN-D4": 7.18, "B2GP-PLYP-D3(BJ)": 7.42, "CCSD(T)": 7.27}, {"member": "MoO2Cl(NMe2)", "ωB97M-V": 9.08, "PBE0-D3(BJ)": 8.98, "r²SCAN-D4": 8.89, "B2GP-PLYP-D3(BJ)": 9.07, "CCSD(T)": 9.18}], "agreement": {"margin": 0.05, "all methods": {"on_each_member's_sign": {"agree": 3, "disagree": 0}, "on_each_pair's_order": {"agree": 3, "disagree": 0}}, "PBE0-D3(BJ) against ωB97M-V": {"on_each_member's_sign": {"agree": 3, "disagree": 0}, "on_each_pair's_order": {"agree": 3, "disagree": 0}, "mean_difference": -0.0867, "mean_absolute_difference_as_percent_of_the_mean_size": 1.1, "mean_absolute_difference_in_changes_between_members_as_percent_of_their_mean_size": 3.7}, "r²SCAN-D4 against ωB97M-V": {"on_each_member's_sign": {"agree": 3, "disagree": 0}, "on_each_pair's_order": {"agree": 3, "disagree": 0}, "mean_difference": -0.203, "mean_absolute_difference_as_percent_of_the_mean_size": 2.6, "mean_absolute_difference_in_changes_between_members_as_percent_of_their_mean_size": 9.2}, "B2GP-PLYP-D3(BJ) against ωB97M-V": {"on_each_member's_sign": {"agree": 3, "disagree": 0}, "on_each_pair's_order": {"agree": 3, "disagree": 0}, "mean_difference": -0.0367, "mean_absolute_difference_as_percent_of_the_mean_size": 0.5, "mean_absolute_difference_in_changes_between_members_as_percent_of_their_mean_size": 2.8}, "CCSD(T) against ωB97M-V": {"on_each_member's_sign": {"agree": 3, "disagree": 0}, "on_each_pair's_order": {"agree": 3, "disagree": 0}, "mean_difference": -0.04, "mean_absolute_difference_as_percent_of_the_mean_size": 1.4, "mean_absolute_difference_in_changes_between_members_as_percent_of_their_mean_size": 14.7}}}, {"quantity": "the adiabatic electron affinity, in eV", "methods_and_checks": ["Single points in PySCF, in a triple-zeta basis with diffuse functions (quadruple zeta for CCSD(T)), on ωB97X-D3(BJ) structures, with a shared spin–orbit shift and, unless the value is vertical, zero-point energy. A member may never have been made. Each ion has the lowest form that any start reached. Other isomers weren't searched for, and may lie lower. The check that follows covers only the members that are marked as within it. On 36 measured adiabatic electron affinities of transition metals' compounds (mostly oxides and carbonyls, with only two halides), ωB97M-V is off by a mean of 0.20 eV (9.8%), which passes the limit of 12% that was set beforehand, as do its trends."], "members": [{"member": "MoCl(NMe2)", "note": "The quartet of MoCl(NMe2)⁻ lies too close to its sextet to be sure of its spin.", "ωB97M-V": 1.07, "PBE0-D3(BJ)": 1.07, "r²SCAN-D4": 1.01, "B2GP-PLYP-D3(BJ)": 0.99, "CCSD(T)": 1.07}, {"member": "MoOCl(NMe2)", "note": "The singlet of MoOCl(NMe2) lies too close to its triplet to be sure of its spin.", "ωB97M-V": 1.45, "PBE0-D3(BJ)": 1.23, "r²SCAN-D4": 1.2, "B2GP-PLYP-D3(BJ)": 1.32, "CCSD(T)": 1.43}, {"member": "MoO2Cl(NMe2)", "ωB97M-V": 1.8, "PBE0-D3(BJ)": 1.62, "r²SCAN-D4": 1.45, "B2GP-PLYP-D3(BJ)": 1.36, "CCSD(T)": 1.56}], "agreement": {"margin": 0.05, "all methods": {"on_each_member's_sign": {"agree": 3, "disagree": 0}, "on_each_pair's_order": {"agree": 2, "disagree": 0, "too_close_to_tell": 1}}, "PBE0-D3(BJ) against ωB97M-V": {"on_each_member's_sign": {"agree": 3, "disagree": 0}, "on_each_pair's_order": {"agree": 3, "disagree": 0}, "mean_difference": -0.133, "mean_absolute_difference_as_percent_of_the_mean_size": 9.3, "mean_absolute_difference_in_changes_between_members_as_percent_of_their_mean_size": 30.1}, "r²SCAN-D4 against ωB97M-V": {"on_each_member's_sign": {"agree": 3, "disagree": 0}, "on_each_pair's_order": {"agree": 3, "disagree": 0}, "mean_difference": -0.22, "mean_absolute_difference_as_percent_of_the_mean_size": 15.3, "mean_absolute_difference_in_changes_between_members_as_percent_of_their_mean_size": 39.7}, "B2GP-PLYP-D3(BJ) against ωB97M-V": {"on_each_member's_sign": {"agree": 3, "disagree": 0}, "on_each_pair's_order": {"agree": 2, "disagree": 0, "too_close_to_tell": 1}, "mean_difference": -0.217, "mean_absolute_difference_as_percent_of_the_mean_size": 15.0, "mean_absolute_difference_in_changes_between_members_as_percent_of_their_mean_size": 49.3}, "CCSD(T) against ωB97M-V": {"on_each_member's_sign": {"agree": 3, "disagree": 0}, "on_each_pair's_order": {"agree": 3, "disagree": 0}, "mean_difference": -0.0867, "mean_absolute_difference_as_percent_of_the_mean_size": 6.0, "mean_absolute_difference_in_changes_between_members_as_percent_of_their_mean_size": 32.9}}}, {"quantity": "the peak of the total cross section for ionisation by electrons, in Å²", "methods_and_checks": ["The binary-encounter-Bethe (BEB) model, on PySCF's Hartree–Fock orbitals with its threshold moved to DFT's ionisation energy, or on G₀W₀'s levels from ωB97X-D3(BJ). Both have core potentials beyond Ne. On 1 measured peak cross section of a transition metal's compound, BEB on Hartree–Fock's levels is off by 0.30 Å² (2.0%), but that is too few to judge."], "members": [{"member": "MoCl(NMe2)", "BEB on Hartree–Fock's levels": 15.8, "BEB on G₀W₀'s levels": 18.4}, {"member": "MoOCl(NMe2)", "note": "The singlet of MoOCl(NMe2) lies too close to its triplet to be sure of its spin.", "BEB on Hartree–Fock's levels": 15.7, "BEB on G₀W₀'s levels": 18.5}, {"member": "MoO2Cl(NMe2)", "BEB on Hartree–Fock's levels": 16.0, "BEB on G₀W₀'s levels": 18.7}], "agreement": {"BEB on G₀W₀'s levels against BEB on Hartree–Fock's levels": {"on_each_member's_sign": {"agree": 3, "disagree": 0}, "on_each_pair's_order": {"agree": 2, "disagree": 1}, "mean_difference": 2.7, "mean_absolute_difference_as_percent_of_the_mean_size": 17.1, "mean_absolute_difference_in_changes_between_members_as_percent_of_their_mean_size": 66.7}}}, {"quantity": "the mean static electronic polarisability, in Å³", "methods_and_checks": ["ωB97M-V without its VV10 term, in PySCF, with all electrons in x2c-TZVPPall and diffuse functions. The polarisability is the electronic part alone, from the dipole in small static fields. The check that follows covers only the members that are marked as within it. On 16 measured polarisabilities (of hydrides, halides, three metallocenes and OsO4), ωB97M-V is off by a mean of 0.31 Å³ (3.6%), which passes the limit of 6% that was set beforehand, as do its trends."], "members": [{"member": "MoCl(NMe2)", "ωB97M-V": 15.0}, {"member": "MoOCl(NMe2)", "note": "The singlet of MoOCl(NMe2) lies too close to its triplet to be sure of its spin.", "ωB97M-V": 14.1}, {"member": "MoO2Cl(NMe2)", "ωB97M-V": 14.1}]}]}